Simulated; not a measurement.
{"material": "A free film of monoclinic (P2₁/c) HfO2 with (001) faces, 6 layers of cations thick, in a 2×1 cell, at its crystal's own lattice, bare, doped with 1 × (1 Al for Hf and 1 interstitial H) in the cell", "series": ["A free film of HfO2, 6 layers of cations thick, with 4 in each, at its crystal's own lattice, doped with 1 × (1 Al for Hf and 1 interstitial H) in the cell. What changes is the phase and its face.", "A free film of monoclinic (P2₁/c) HfO2 with (001) faces, 6 layers of cations thick, in a 2×1 cell, at its crystal's own lattice, bare, doped with 1 × (a dopant's neutral group) in the cell. What changes is the dopant.", "A free film of a compound in the phase monoclinic (P2₁/c) with (001) faces, 6 layers of cations thick, in a 2×1 cell, at its crystal's own lattice, bare, doped with 1 × (1 Al for the host's cation and 1 interstitial H) in the cell. What changes is the compound."], "method": "Plane-wave PAW DFT in VASP 6.6.1, with static nuclei and a 600 eV cutoff, on a neutral periodic film of Hf23AlO48H with 14 Å of vacuum and a dipole correction. It was cut from the crystal's r²SCAN+rVV10 structure (indexed on a cell of 5.087, 5.183 and 5.249 Å at 90.0°, 99.3° and 90.0°), with a face of 10.174 × 5.183 Å at 90.0°. Energies are on a 1×2 k-mesh that is shifted off Γ. Levels are on a 1×2 one with Γ, which can miss a band's edge, and so are HSE06's energies, as differences from r²SCAN+rVV10's. One-shot HSE06 is HSE06's energy and levels on r²SCAN+rVV10's orbitals, without self-consistency. There is no vibrational energy, substrate or electrode. The cell has 24 cation sites, 4 in each layer, so the dopants aren't dilute. At each depth the learned potential PET-MAD, with an electrostatic term of ours, searched their sites and surroundings, from the undoped film's r²SCAN+rVV10 structure. The dopants stay in the named layers of cations, or for an anion beside them, and anything that only balances their charge may lie about a layer further. The middle is only 2 layers under a face's, so it isn't the bulk. It is both central layers, which dopants may share, so the sign of the vacuum's step there can depend on which the search took. r²SCAN+rVV10 relaxed the lowest few, with every atom free and steps from PET-MAD, and the other functionals' values are single points on the lowest that keeps the phase, or failing that the lowest. For the solution energy the undoped film takes up 1 cation of corundum and 0.5 H2O and gives off 1 cation of monoclinic HfO2, with molecules as free ones at 0 K. By our own mark, a doped film keeps its phase if the bonds of the half of its cations that lie furthest from the dopants are, as vectors, within 0.16 Å of the undoped film's on average.", "known_errors": ["r²SCAN+rVV10's segregation energies, against 4 estimated from annealed surfaces (Y in ZrO2 and Al2O3, Ca in MgO and Mg in Al2O3): 143% off on average (our mark is 50%), and 3 are too large in size; 4 of 4 have the right sign. This missed our marks. Their trends across dopants, and the solution energies, are unchecked.", "The crystals' ionisation energies in HSE06, one-shot or self-consistent, against 9 from photoemission on oxides and GaN: 7% off on average (our mark is 10%), and 3 are too large in size; the changes between them are 71% off (mark 50%), and 24 of 27 go the right way. This missed our marks.", "A search with twice the effort, from another seed, found a lower form, by over 0.05 eV a cell, in 3 of 35 of the dopants' depths that keep their phase. The largest gain was 1.05 eV a cell, or 70% of their mean solution energy.", "In PBEsol, Quantum ESPRESSO's energies for each area differ from VASP's by 1.1% on average, in 82 of our bare films.", "On average over the 348 of our bare HfO2 films that had both, one-shot HSE06 differs from self-consistent HSE06 by 0.3% in the energy for each area, +0.05 eV (+0.6%) in the ionisation energy and +0.13 eV (+2.5%) in the gap.", "Another code, our DFT code, with its own PAW files, puts the polar, antipolar and tetragonal crystals' r²SCAN+rVV10 energies over the monoclinic's within 2.1 meV per cation of VASP's, and within 3.5%.", "A dopant's own empty level may be further off. One-shot gaps are wider than self-consistent ones by 10% in TiO2, 32% in CeO2, and within 5% of them in our other compounds that had both.", "A doped film often has several nearly tied forms, and which is lowest can change the vacuum's step by 1 eV, or as much as its whole size."], "thickness_at_the_crystal's_density_nm": 1.55, "segregation_energy_eV_per_Al": {"about": "The film's energy with the dopants there, over that with them in its middle.", "in the top layer": {"r²SCAN+rVV10": -2.276, "r²SCAN": -2.252, "PBEsol": -2.113, "LDA": -2.268, "one-shot HSE06": -2.358, "methods_agree_on_the_sign": "yes"}, "in the second layer": {"r²SCAN+rVV10": -0.919, "r²SCAN": -0.913, "PBEsol": -0.928, "LDA": -0.972, "one-shot HSE06": -0.983, "methods_agree_on_the_sign": "yes"}}, "about_the_edges": "Against the vacuum beside each face. The film's own edges are its last filled and first empty levels, wherever in the film they lie.", "the_undoped_film's_own_edges_eV": {"r²SCAN+rVV10": {"top": {"ionisation_energy": 7.4, "electron_affinity": 3.22}, "bottom": {"ionisation_energy": 7.4, "electron_affinity": 3.22}, "gap": 4.18}, "one-shot HSE06": {"top": {"ionisation_energy": 8.17, "electron_affinity": 2.78}, "bottom": {"ionisation_energy": 8.17, "electron_affinity": 2.78}, "gap": 5.39}}, "about_the_sites": "Coordinations are Hoppe's effective ones, with their weighted bond lengths, and charges are Bader's.", "with_the_dopants": {"in the top layer": {"search": "PET-MAD relaxed 611 starts, of which 0 left the phase, and r²SCAN+rVV10 relaxed 3. Of PET-MAD's starts, 8 came from the forms that like dopants or hosts take. The others ended +0.00 and +0.00 eV from this one.", "r²SCAN+rVV10_change_in_the_bonds_far_from_them_A": 0.01, "that_change_in_each_layer_from_the_top_A": [0.46, 0.19, 0.05, 0.02, 0.01, 0.01], "solution_energy_eV_per_Al": {"r²SCAN+rVV10": -1.438, "r²SCAN": -1.394, "PBEsol": -1.293, "LDA": -1.478, "one-shot HSE06": -1.375, "methods_agree_on_the_sign": "yes"}, "change_from_the_undoped_film_in_the_top's_vacuum_over_the_bottom's_eV": {"r²SCAN+rVV10": -0.07, "r²SCAN": -0.07, "PBEsol": -0.12, "LDA": -0.15}, "the_film's_own_edges_eV": {"r²SCAN+rVV10": {"top": {"ionisation_energy": 7.34, "electron_affinity": 3.15}, "bottom": {"ionisation_energy": 7.41, "electron_affinity": 3.22}, "gap": 4.19}, "one-shot HSE06": {"top": {"ionisation_energy": 8.11, "electron_affinity": 2.71}, "bottom": {"ionisation_energy": 8.17, "electron_affinity": 2.78}, "gap": 5.39}}, "r²SCAN+rVV10_sites": [{"what": "Al", "depth_under_the_top_layer_A": 0.07, "coordination": 3.9, "bond_A": 1.777, "bader_charge_e": 2.47}, {"what": "H", "depth_under_the_top_layer_A": -1.77, "distances_to_those_before_A": [4.0]}]}, "in the second layer": {"search": "PET-MAD relaxed 596 starts, of which 0 left the phase, and r²SCAN+rVV10 relaxed 6. Of PET-MAD's starts, 9 came from the forms that like dopants or hosts take. The others ended +0.60, +0.74, +0.80, +0.80 and +0.86 eV from this one.", "r²SCAN+rVV10_change_in_the_bonds_far_from_them_A": 0.04, "that_change_in_each_layer_from_the_top_A": [0.61, 0.35, 0.1, 0.05, 0.03, 0.02], "solution_energy_eV_per_Al": {"r²SCAN+rVV10": -0.08, "r²SCAN": -0.054, "PBEsol": -0.108, "LDA": -0.183, "one-shot HSE06": -0.001, "methods_agree_on_the_sign": "too close to tell"}, "change_from_the_undoped_film_in_the_top's_vacuum_over_the_bottom's_eV": {"PBEsol": 0.42, "LDA": 0.42}, "the_film's_own_edges_eV": {"r²SCAN+rVV10": {"top": {"ionisation_energy": 7.9, "electron_affinity": 3.72}, "bottom": {"ionisation_energy": 7.41, "electron_affinity": 3.23}, "gap": 4.19}, "one-shot HSE06": {"top": {"ionisation_energy": 8.67, "electron_affinity": 3.28}, "bottom": {"ionisation_energy": 8.18, "electron_affinity": 2.78}, "gap": 5.4}}, "r²SCAN+rVV10_sites": [{"what": "Al", "depth_under_the_top_layer_A": 3.08, "coordination": 5.6, "bond_A": 1.912, "bader_charge_e": 2.52}, {"what": "H", "depth_under_the_top_layer_A": 0.97, "distances_to_those_before_A": [2.38]}]}, "in the middle": {"search": "PET-MAD relaxed 581 starts, of which 2 left the phase, and r²SCAN+rVV10 relaxed 3. Of PET-MAD's starts, 9 came from the forms that like dopants or hosts take. The others ended +0.10 and +0.12 eV from this one.", "r²SCAN+rVV10_change_in_the_bonds_far_from_them_A": 0.02, "that_change_in_each_layer_from_the_top_A": [0.05, 0.12, 0.21, 0.05, 0.02, 0.01], "solution_energy_eV_per_Al": {"r²SCAN+rVV10": 0.838, "r²SCAN": 0.859, "PBEsol": 0.82, "LDA": 0.789, "one-shot HSE06": 0.983, "methods_agree_on_the_sign": "yes"}, "change_from_the_undoped_film_in_the_top's_vacuum_over_the_bottom's_eV": {"r²SCAN+rVV10": -0.05, "r²SCAN": -0.05, "PBEsol": -0.05, "LDA": -0.05}, "the_film's_own_edges_eV": {"r²SCAN+rVV10": {"top": {"ionisation_energy": 7.36, "electron_affinity": 3.17}, "bottom": {"ionisation_energy": 7.41, "electron_affinity": 3.22}, "gap": 4.19}, "one-shot HSE06": {"top": {"ionisation_energy": 8.13, "electron_affinity": 2.73}, "bottom": {"ionisation_energy": 8.17, "electron_affinity": 2.78}, "gap": 5.4}}, "r²SCAN+rVV10_sites": [{"what": "Al", "depth_under_the_top_layer_A": 5.79, "coordination": 5.6, "bond_A": 1.934, "bader_charge_e": 2.52}, {"what": "H", "depth_under_the_top_layer_A": 4.32, "distances_to_those_before_A": [2.3]}]}}, "r²SCAN+rVV10_structure_with_the_dopants_in_the_top_layer": {"cell_A": [[10.174, 0.0, 0.0], [0.0, 5.183, 0.0], [0.0, 0.0, 29.8]], "fractional_positions": {"H": "0.5716 0.1044 0.7659", "O": "0.6858 0.7036 0.7459; 0.1615 0.6602 0.7422; 0.6053 0.1763 0.7386; 0.9338 0.1854 0.7379; 0.4068 0.6950 0.6937; 0.9140 0.6940 0.6887; 0.2042 0.1529 0.6835; 0.7315 0.2651 0.6673; 0.6816 0.7695 0.6579; 0.1805 0.6961 0.6537; 0.4931 0.3086 0.6449; 0.9948 0.3040 0.6405; 0.4597 0.8225 0.6016; 0.9582 0.8163 0.6003; 0.2700 0.2538 0.5855; 0.7724 0.2657 0.5802; 0.7263 0.7562 0.5718; 0.2308 0.7484 0.5705; 0.5372 0.2066 0.5539; 0.0446 0.1829 0.5526; 0.9970 0.6858 0.5139; 0.4996 0.6976 0.5137; 0.3133 0.2560 0.4950; 0.8143 0.2528 0.4932; 0.7685 0.7647 0.4838; 0.2688 0.7667 0.4836; 0.5830 0.3261 0.4647; 0.0849 0.3293 0.4640; 0.0394 0.8298 0.4260; 0.5402 0.8269 0.4257; 0.3544 0.2686 0.4069; 0.8546 0.2683 0.4062; 0.3104 0.7568 0.3948; 0.8103 0.7567 0.3948; 0.6242 0.1953 0.3769; 0.1250 0.1930 0.3766; 0.0814 0.6903 0.3369; 0.5821 0.6923 0.3366; 0.3884 0.2437 0.3205; 0.8884 0.2435 0.3202; 0.3540 0.7574 0.3030; 0.8539 0.7574 0.3029; 0.6551 0.3065 0.2900; 0.1553 0.3070 0.2900; 0.1243 0.8135 0.2452; 0.6243 0.8132 0.2450; 0.3973 0.3013 0.2342; 0.8972 0.3015 0.2341", "Hf": "0.7885 0.9730 0.7141; 0.0541 0.4200 0.7064; 0.5839 0.5085 0.7020; 0.8394 0.5476 0.6277; 0.3464 0.5447 0.6258; 0.1175 0.0303 0.6162; 0.6194 0.0612 0.6139; 0.3786 0.9676 0.5398; 0.8795 0.9667 0.5396; 0.1588 0.4636 0.5268; 0.6624 0.4702 0.5258; 0.4211 0.5533 0.4521; 0.9217 0.5511 0.4516; 0.2033 0.0529 0.4383; 0.7033 0.0535 0.4381; 0.4650 0.9653 0.3633; 0.9650 0.9658 0.3632; 0.2440 0.4670 0.3507; 0.7441 0.4672 0.3504; 0.0088 0.5441 0.2725; 0.5088 0.5446 0.2725; 0.2768 0.0557 0.2647; 0.7767 0.0556 0.2645", "Al": "0.2497 0.8397 0.7042"}}, "run_times": ["a crystal's r²SCAN+rVV10 relaxation in VASP, with steps from PET-MAD (12 atoms): 473 s on 16 vCPUs (AMD EPYC).", "a search of the faces with the learned potential PET-MAD, 4 runs (36 to 72 atoms): 132 to 349 s each on 16 vCPUs (AMD EPYC, Intel Xeon).", "a film's r²SCAN+rVV10 relaxation in VASP, with steps from PET-MAD, 18 runs (36 to 73 atoms): 580 to 14,843 s each on 16 vCPUs (AMD EPYC, Intel Xeon).", "a search of the dopants' sites with the learned potential PET-MAD, 12 runs (73 atoms): 189 to 384 s each on 32 vCPUs (AMD EPYC, Intel Xeon).", "a search of the dopants' sites with the learned potential PET-MAD, 11 runs (73 atoms): 16 to 86 s each on 8 vCPUs (AMD EPYC, Intel Xeon).", "a film's single points in VASP, in r²SCAN+rVV10, r²SCAN, PBEsol and the LDA, with Bader's charges by critic2, 4 runs (72 to 73 atoms): 1,145 to 1,794 s each on 16 vCPUs (AMD EPYC, Intel Xeon).", "a film's one-shot HSE06 single point in VASP, after one in r²SCAN+rVV10, 4 runs (72 to 73 atoms): 698 to 907 s each on 16 vCPUs (AMD EPYC, Intel Xeon).", "a crystal's single points in VASP, in r²SCAN+rVV10, r²SCAN, PBEsol and the LDA, with Bader's charges by critic2, 2 runs (10 to 24 atoms): 283 to 471 s each on 8 vCPUs (AMD EPYC).", "a crystal's one-shot HSE06 single point in VASP, after one in r²SCAN+rVV10 (24 atoms): 163 s on 16 vCPUs (AMD EPYC).", "a crystal's r²SCAN+rVV10 relaxation in VASP, with steps from PET-MAD (10 atoms): 385 s on 8 vCPUs (AMD EPYC).", "a crystal's one-shot HSE06 single point in VASP, after one in r²SCAN+rVV10, 2 runs (10 to 12 atoms): 135 to 153 s each on 8 vCPUs (AMD EPYC).", "a crystal's single points in VASP, in r²SCAN+rVV10, r²SCAN, PBEsol and the LDA, with Bader's charges by critic2 (12 atoms): 176 s on 16 vCPUs (AMD EPYC).", "a molecule's r²SCAN+rVV10 relaxation in VASP, and its single points in the other functionals (3 atoms): 457 s on 16 vCPUs (AMD EPYC)."]}